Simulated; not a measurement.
{"formula": "NiCuAu6", "space_group": "I4/mmm", "property": "plasma frequency and Fermi velocity", "method": {"name": "r²SCAN", "program": "The DFT code and BoltzTraP2 26.3.1", "known_error": "In our tests on 28 metals, its plasma frequencies missed the measured ones by 13% in the median and were mostly too high, most of all in the magnets Fe and FeSn, at 1.7 and 2.6 times the measured."}, "notes": ["BoltzTraP2 interpolated the bands from 2669 irreducible k-points. The sums over the Fermi surface are at 300 K, without spin–orbit coupling. The plasma frequency is Drude's, unscreened. All electrons are taken to have one mean free path λ, which isn't calculated. Correlations that make electrons heavier are left out."], "caution": "The crystal's structure or ground state is in some doubt; see the notes after the results.", "structure": {"cell": {"a": 4.167, "c": 14.637}, "sites": [["Ni", "2a", 0, 0, 0], ["Cu", "2b", 0, 0, 0.5], ["Au", "4e", 0, 0, 0.2491], ["Au", "8g", 0, 0.5, 0.1109]], "relaxed_in": "r²SCAN", "starting_structure": "a calculated one from the Alexandria database"}, "values": {"plasma_frequency_eV": 6.52, "rms_fermi_velocity_1e5_m_per_s": 7.97, "resistivity_times_mean_free_path_1e-16_ohm_m2": 9.61, "lowest_plasma_frequency_eV": 6.15, "highest_plasma_frequency_eV": 6.7, "resistivity_times_mean_free_path_along_best_axis_1e-16_ohm_m2": 9.4, "resistivity_times_mean_free_path_along_worst_axis_1e-16_ohm_m2": 10.0}, "ground_state": {"method": "r²SCAN", "program": "dft", "energy_above_hull_meV_per_atom": 26, "magnetic_order": "none", "kind_of_order_is_decided_in_this_method": false}, "notes_on_the_results": {"notes": ["The plasma frequency is 6.70 eV in the ab plane and 6.15 along c, with a root mean square of 6.52. On their own k-mesh, these sums have 0.41 states per eV and atom at the Fermi level.", "The resistivity times λ is 9.40 × 10⁻¹⁶ Ω m² in the ab plane and 10.0 along c, with a harmonic mean of 9.61.", "The remaining notes are on the crystal's structure and ground state.", "The magnetic order is undecided, since the lowest states are too close to rank with confidence."]}, "run_times": {"this_property": ["r²SCAN single point with band energies, 2 runs (8 atoms, 400 k-points): 16 s (bands at 65 k-points) and 23 s (bands at 161 k-points) on 4 vCPUs (AMD EPYC).", "r²SCAN single point with band energies, 9 runs (8 atoms, 400 k-points): from 13 s (bands at 320 k-points) to 18 s (bands at 890 k-points) on 16 vCPUs (AMD EPYC), summing to 2.3 min.", "BoltzTraP2, band interpolation and Boltzmann transport, 5 runs (8 atoms, 6 bands): from 11 s (65 irreducible k-points) to 49 s (2,669 irreducible k-points) on 4 vCPUs (AMD EPYC), summing to 1.7 min.", "Together these used 46 vCPU-minutes."]}}